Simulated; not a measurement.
{"material": "amorphous Ta₆₄Si₃₆ oxide", "nominal_atomic_percent": {"O": 69.88, "Si": 10.84, "Ta": 19.28}, "how_its_cells_were_made": "The learned potential PET-MAD-S 1.6 cooled 6 melts of about 102 atoms (starting temperature 4300 to 4500 K) at 95 to 99 K/ps, with its pressure corrected to DFT's, to 45% of their starting temperature, and then to 300 K in a few ps. VASP, in r²SCAN+rVV10 without spin, then relaxed each glass's atoms and volume at 0 K. Springs kept the hot anions from pairing. So fast a quench leaves more disorder than a real glass has, and the composition may really crystallise or unmix.", "cell": "Number 4 of 6. One cell's values scatter about the glass's.", "atoms_in_the_cell": {"O": 67, "Si": 11, "Ta": 18}, "structure": {"method": "A learned potential's quench, last relaxed in r²SCAN+rVV10 by our DFT code.", "cubic_cell_side_angstrom": 11.192, "positions_angstrom": {"O": [[7.8, 0.45, 2.75], [0.83, 2.07, 5.66], [2.94, 0.59, 10.92], [7.89, 4.06, 6.9], [6.44, 5.41, 5.19], [2.61, 0.27, 3.09], [5.11, 0.22, 8.38], [9.64, 8.59, 8.24], [9.52, 8.14, 2.72], [0.64, 4.08, 0.62], [11.07, 5.67, 9.92], [0.03, 6.83, 4.54], [5.28, 0.82, 1.52], [4.4, 9.39, 6.69], [9.02, 2.87, 1.66], [6.97, 2.82, 4.79], [2.42, 4.93, 10.04], [8.28, 7.32, 4.95], [5.26, 9.17, 0.34], [2.72, 2.67, 1.34], [1.76, 7.97, 9.27], [1.39, 3.96, 3.11], [5.67, 0.14, 4.59], [6.93, 7.64, 10.16], [8.77, 6.22, 8.86], [4.51, 8.2, 9.28], [1.53, 4.37, 7.12], [3.95, 3.64, 7.58], [7.2, 4.89, 1.92], [9.73, 5.45, 2.18], [10.27, 8.38, 0.24], [1.91, 8.32, 6.36], [8.8, 11.02, 5.37], [1.68, 9.58, 1.0], [3.93, 4.78, 2.7], [11.19, 10.84, 6.83], [4.94, 6.44, 0.08], [3.53, 6.57, 7.5], [5.7, 9.53, 2.85], [6.78, 0.12, 10.69], [5.18, 3.65, 0.69], [0.38, 10.12, 9.89], [9.7, 3.74, 8.8], [8.79, 4.76, 11.03], [4.55, 2.15, 9.85], [10.97, 0.32, 3.83], [9.5, 2.0, 6.88], [8.89, 4.82, 4.55], [7.56, 2.19, 8.74], [3.46, 8.34, 3.79], [9.29, 2.0, 4.21], [0.99, 9.16, 3.63], [2.72, 10.29, 8.48], [9.1, 0.13, 8.99], [3.54, 1.07, 6.35], [2.01, 1.91, 8.32], [2.47, 5.96, 4.51], [10.16, 10.63, 1.66], [7.95, 9.44, 1.05], [1.39, 6.74, 0.51], [6.83, 7.17, 7.14], [5.75, 7.99, 4.96], [7.22, 9.67, 8.35], [3.19, 3.47, 4.93], [0.32, 1.72, 1.84], [6.8, 0.67, 6.68], [5.48, 6.96, 2.62]], "Si": [[9.47, 9.13, 1.46], [8.7, 4.46, 1.41], [1.23, 3.08, 1.75], [6.81, 6.96, 5.53], [8.64, 3.0, 7.84], [2.76, 4.54, 3.79], [5.04, 8.21, 3.53], [7.58, 4.24, 5.32], [1.11, 5.34, 10.92], [5.38, 7.86, 10.59], [9.58, 5.1, 9.67]], "Ta": [[2.4, 2.68, 6.47], [4.99, 11.11, 6.37], [1.15, 10.72, 2.56], [7.84, 7.85, 8.53], [0.92, 8.48, 10.94], [1.81, 7.75, 4.62], [9.6, 1.26, 2.51], [4.25, 2.01, 0.5], [5.37, 5.34, 1.59], [10.45, 0.93, 5.62], [7.07, 0.34, 8.9], [7.4, 0.94, 4.77], [3.28, 0.8, 9.12], [9.58, 6.51, 3.79], [2.91, 4.98, 8.19], [3.14, 8.49, 7.97], [10.45, 10.23, 8.46], [6.33, 10.4, 1.32]]}}, "density": {"method": "The volume that VASP's r²SCAN+rVV10 gave after the learned potential's quench.", "known_error": "It was 4% from the measured density (root mean square) in 45 oxide glasses and dense films.", "g_per_cm3": 5.49}, "thermal_conductivity": {"method": "Calculated by the harmonic theory of Allen and Feldman, in r²SCAN+rVV10 without spin, by our plane-wave PAW DFT code. That relaxed the cell's atoms again at its volume, to 0.003 eV/Å, and found its force constants by perturbation theory, at 500 eV and Γ. They were interpolated to 4×4×4 wavevectors, with the long-ranged forces of the Born charges. A mode's diffusivity sums its couplings to the others by the heat flux, and we gave that sum's delta function a Gaussian's standard deviation of 1.3 meV, which is four spacings of the lower half of the modes. The modes have Bose–Einstein statistics, and the structure is frozen at every temperature. Anharmonicity, the long free paths of sound waves, any electrons' heat and a film's interfaces are left out.", "known_error": "It usually reads low, and it failed its check on films. For about 55 bulk oxide glasses at room temperature, it gave a median 0.8 of the measured value, and 0.65 to 1.1 for eight in ten. About a quarter of those were measured as diffusivities, which we multiplied by our own heat capacities. For 19 oxide and nitride films the median was 0.8 too, but that range was 0.5 to 1.6, and it predicted the changes between one laboratory's films no better than assuming none. In–Zn and In–Ga–Zn oxides read 0.45 to 0.75, and no oxide of Hf or Zr could be checked. Other temperatures are nearly unchecked, and the cold values can be much lower still, as Si₃N₄'s was at 100 K.", "at_300_k_w_per_m_k": 0.643, "along_x_y_and_z_at_300_k_w_per_m_k": [0.57, 0.706, 0.654], "by_temperature_w_per_m_k": {"100 K": 0.347, "150 K": 0.463, "200 K": 0.542, "250 K": 0.599, "300 K": 0.643, "400 K": 0.704, "500 K": 0.741, "600 K": 0.766}}, "dielectric_response": {"method": "Perturbation theory in r²SCAN+rVV10 by our DFT code, on a shifted 2×2×2 mesh, with the ions' part from the harmonic modes at Γ. One soft mode can dominate that part in a cell.", "known_error": "These weren't themselves checked against measurements. In 356 oxide cells both constants were a median 2% above those of a method in VASP, whose static constant erred by about 25% against measured oxides. That one was 1.6 to 1.8 times too high for five of nine films with much La or Zr, and only 0.4 to 0.6 of the four highest measured constants, those of Nb₂O₅, SrTa₂O₆, LaLuO₃ and a bismuth borate.", "electronic_dielectric_constant": 3.32, "static_dielectric_constant": 10.2, "mean_born_charges_e": {"O": -2.14, "Si": 3.9, "Ta": 5.59}}, "run_times": ["r²SCAN+rVV10 relaxation, perturbation theory with a field and Allen–Feldman sums in our DFT code (96 atoms): 485 s on 16 vCPUs (AMD EPYC)."]}